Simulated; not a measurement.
{"material": "amorphous SiO₂/largely crystalline HfO₂ with an oxide layer of 75% Ho and 25% Ti", "family": "dipole layers between amorphous silica and largely crystalline hafnia", "design": {"dopant": "Ti", "codopant": "Ho", "share": 75}, "added_cations_1e14_per_cm2": {"Ho": 5.44, "Ti": 1.81}, "method": "Learned potentials made this structure. NEP89 quenched the two films, and PET-MAD relaxed them, and then, with every mass set to 25 u, melted the middle of the stack at 5000 K, held it at 3200 K for 4.5 ps, cooled it to 1400 K in 9 ps and then to 100 K, and relaxed it. r²SCAN in our DFT code at 500 eV (PAW, Γ point, dipole correction) then relaxed it for up to 12 steps, towards 0.12 eV/Å. Atoms tagged 0 stayed where the potentials put them, and those tagged 2 moved as one body. The undoped stacks' and crystalline oxides' values were calculated beforehand in our DFT code, with the same PAW files. A threshold shift is the vacuum step of a blank, which is the same stack with a layer of HfO₂, less this stack's. The learned potential is poor for open 4f shells, so it melted Y in place of Ho, and only the DFT relaxation tells the two apart. There Ho is trivalent, with its 4f electrons held in the core, so their levels are left out of the gap.", "check_against_measurements": "This method missed its check: for six elements, differences between mean shifts were 0.32 V off, where 0.25 was allowed and predicting no change gives 0.44. That supports a large change's direction, and not its size. The other quantities are unchecked. No measured shift was compared for Ho. Measured with Ti alone, in other stacks: about +0.25 V for 1 nm of its oxide (Maeng et al., Applied Physics Letters 96, 082905, 2010).", "limits": "There is no silicon channel, gate metal or fixed charge, and the layer was put at the interface by hand. The potentials have no explicit long-range electrostatics. PET-MAD's energies favour large dipoles more than r²SCAN's do, so it probably exaggerates differences between layers. The slab's free faces can set its gap. The melt's height is fixed by an assumed volume for each oxide, which the added thickness mostly repeats.", "note": "This is one small glass. Its step scatters from glass to glass by 0.6 to 1.2 V, depending on the layer, so only the mean of many is a prediction. A state's shares are as our DFT code divides it among the atoms, and another division would give other shares.", "caution": "Some of these results are doubtful; see the notes after them.", "zero_of_the_shifts": "The blank only adds HfO₂ to HfO₂, which should shift nothing, yet its vacuum step lies 0.26 ± 0.05 V from that of the stack with no layer, for an unknown cause. So the zero of these shifts is unsure by about that much, and those from the blank were mostly more negative than the measured ones. This layer's mean shift is negative from the blank and positive from the stack with no layer, so the calculation doesn't show which way it moves a threshold.", "threshold_shift_of_all_cells_V": {"mean": -0.199, "standard_error": 0.074, "cells": 127, "mean_from_the_stack_with_no_layer": 0.061}, "r2SCAN": {"vacuum_step_hafnia_less_silica_eV": -1.074, "slab_gap_eV": 3.652, "highest_filled_state_shares": {"O": 0.93, "Si": 0.01, "Hf": 0.01, "Ho": 0.04, "Ti": 0.01}, "lowest_empty_state_shares": {"O": 0.23, "Si": 0.0, "Hf": 0.03, "Ho": 0.02, "Ti": 0.72}, "threshold_shift_V": -0.476, "largest_force_left_eV_per_angstrom": 0.098, "dopants": {"Ho": {"effective_coordination_number": 5.58, "oxygen_bond_angstrom": 2.251, "share_of_its_oxygens_on_Si": 0.19, "share_of_its_oxygens_on_Hf": 0.69}, "Ti": {"effective_coordination_number": 4.94, "oxygen_bond_angstrom": 1.909, "share_of_its_oxygens_on_Si": 0.18, "share_of_its_oxygens_on_Hf": 0.55}}, "Si_O_Si_bridges": 45, "oxygens_on_one_Si": 6, "O_O_bonds": 0}, "structure_from_the_learned_potentials": {"cell_angstrom": [10.5, 10.5, 29.0], "elements": "O O Si O O O O O O O Si O O O Si Si O O Si Si O O Si Si O O Si O Si Si O Si Si Si Si Si O Si Si O Si O Si O O O O O Si O O O O O O Si O O O O O O O Si O O Si O O O O O Hf O O Hf O O O O O Hf Hf Hf O Hf O O O O Hf O O O Hf O O Hf Hf O O O O O O O Hf O O O Hf Hf Hf O O O O O O O O Hf O O O Hf Hf Hf O Hf O Hf O O Hf O O O O Hf Hf Hf O O O O O O Ho O Ti O O O Ti Ho Ho O O Ho O Ho O Ho O", "tags": "010111010010110100001001011111000111000000000101000011110111110111111000211212212211112222212211112211211212211121122121221121121222211211221221111111111111111111111", "positions_angstrom": [[8.918, 8.432, 8.279], [0.782, 8.509, 12.625], [9.775, 1.052, 7.045], [7.749, 9.986, 10.084], [9.933, 8.432, 10.538], [5.497, 0.34, 11.015], [4.837, 8.443, 7.877], [5.756, 8.594, 15.53], [6.283, 1.078, 8.493], [0.777, 1.049, 6.458], [7.752, 6.258, 11.49], [5.702, 6.305, 5.449], [0.682, 0.356, 11.054], [5.076, 6.366, 9.831], [7.134, 6.383, 6.321], [1.258, 10.112, 12.423], [3.78, 4.45, 5.194], [2.109, 9.531, 5.333], [1.842, 8.138, 6.174], [5.511, 2.351, 7.847], [8.964, 6.924, 12.398], [2.535, 3.349, 7.147], [4.111, 5.93, 5.844], [8.564, 3.394, 10.332], [6.579, 3.515, 7.624], [3.503, 1.854, 11.41], [0.348, 1.491, 9.938], [6.214, 6.308, 12.148], [10.41, 7.464, 11.734], [8.516, 8.583, 9.793], [4.159, 5.885, 7.468], [8.142, 3.76, 7.346], [2.794, 3.078, 8.716], [3.556, 3.205, 12.31], [2.097, 5.238, 11.045], [8.616, 3.982, 14.297], [8.94, 2.442, 6.746], [2.239, 0.499, 6.031], [9.228, 8.556, 6.688], [8.087, 7.658, 5.919], [5.133, 6.892, 8.311], [8.111, 5.044, 6.321], [3.501, 2.99, 5.883], [4.367, 2.756, 8.916], [4.866, 2.257, 6.373], [10.03, 2.737, 10.61], [2.849, 6.98, 5.525], [2.14, 4.011, 12.122], [3.508, 9.333, 8.206], [3.264, 0.193, 7.312], [6.653, 6.576, 7.863], [2.259, 8.384, 7.743], [7.64, 7.288, 10.246], [0.754, 6.162, 11.189], [2.119, 1.338, 16.179], [3.851, 0.288, 11.082], [0.204, 7.961, 6.231], [2.417, 4.491, 9.599], [7.471, 2.175, 10.49], [8.506, 0.791, 16.298], [7.124, 4.6, 14.372], [0.763, 0.373, 13.735], [8.663, 4.085, 8.857], [6.753, 0.77, 10.044], [3.489, 9.932, 9.717], [8.139, 4.691, 11.25], [4.858, 5.768, 11.324], [1.756, 1.976, 9.273], [4.761, 4.17, 11.691], [9.102, 10.183, 6.436], [2.8, 1.732, 5.1], [9.939, 0.973, 8.665], [10.391, 7.954, 23.473], [5.229, 10.364, 20.118], [8.64, 2.506, 19.986], [6.89, 2.707, 23.475], [1.599, 4.724, 20.159], [1.643, 4.0, 23.847], [3.39, 1.231, 22.086], [3.468, 5.008, 18.202], [10.389, 9.206, 21.889], [3.39, 2.705, 23.473], [4.885, 1.31, 18.361], [10.385, 8.892, 19.83], [1.56, 10.366, 20.106], [8.594, 6.326, 18.589], [8.641, 1.561, 23.9], [3.39, 6.482, 22.088], [6.892, 6.481, 22.087], [8.639, 9.25, 23.847], [8.641, 5.369, 22.375], [8.638, 10.349, 20.233], [10.391, 6.484, 22.084], [1.639, 1.559, 23.898], [1.551, 0.589, 18.068], [7.009, 4.82, 18.322], [5.129, 2.579, 19.979], [10.295, 3.694, 19.708], [3.391, 7.956, 23.475], [5.14, 1.559, 23.899], [3.503, 10.253, 18.235], [10.179, 10.069, 18.148], [10.39, 1.233, 22.087], [6.879, 2.133, 18.211], [7.278, 9.924, 18.094], [5.141, 6.809, 23.899], [5.175, 6.278, 18.355], [6.89, 9.205, 21.891], [10.39, 3.956, 21.893], [5.123, 7.767, 20.011], [6.876, 8.866, 19.802], [8.676, 1.022, 18.482], [6.892, 7.954, 23.474], [1.745, 7.816, 19.938], [10.264, 7.518, 18.31], [5.136, 4.0, 23.848], [8.637, 4.001, 23.849], [5.598, 5.768, 16.408], [6.891, 1.232, 22.088], [6.898, 7.409, 18.267], [8.643, 6.809, 23.9], [5.14, 0.119, 22.374], [8.607, 7.778, 20.125], [2.882, 2.154, 18.797], [3.39, 3.956, 21.889], [3.473, 3.804, 19.785], [6.898, 3.55, 19.848], [1.639, 0.12, 22.372], [5.17, 5.097, 20.19], [5.14, 5.37, 22.375], [5.14, 9.25, 23.848], [8.639, 0.12, 22.374], [6.89, 3.954, 21.892], [1.129, 3.749, 15.718], [3.475, 8.899, 19.78], [1.638, 9.25, 23.845], [8.869, 3.543, 15.932], [8.712, 5.036, 20.24], [3.391, 9.204, 21.89], [10.391, 2.705, 23.475], [2.976, 2.995, 15.75], [1.64, 5.37, 22.375], [1.639, 6.809, 23.9], [4.612, 2.87, 16.888], [0.996, 6.507, 16.142], [1.624, 9.418, 16.695], [9.727, 5.188, 14.243], [9.033, 2.645, 13.542], [7.038, 6.868, 15.149], [0.068, 2.079, 18.401], [7.068, 9.952, 16.244], [8.76, 6.327, 16.49], [3.695, 2.92, 13.902], [8.28, 8.783, 15.424], [10.316, 5.126, 15.992], [10.272, 8.402, 16.291], [3.803, 9.267, 16.282], [3.313, 6.255, 11.554], [3.669, 7.663, 17.91], [10.245, 1.746, 15.085], [2.925, 10.035, 12.22], [6.586, 3.754, 16.432], [5.388, 0.378, 16.525], [1.715, 6.347, 18.296], [10.268, 4.902, 18.11]]}, "structure_after_r2SCAN": {"cell_angstrom": [10.5, 10.5, 29.0], "elements": "O O Si O O O O O O O Si O O O Si Si O O Si Si O O Si Si O O Si O Si Si O Si Si Si Si Si O Si Si O Si O Si O O O O O Si O O O O O O Si O O O O O O O Si O O Si O O O O O Hf O O Hf O O O O O Hf Hf Hf O Hf O O O O Hf O O O Hf O O Hf Hf O O O O O O O Hf O O O Hf Hf Hf O O O O O O O O Hf O O O Hf Hf Hf O Hf O Hf O O Hf O O O O Hf Hf Hf O O O O O O Ho O Ti O O O Ti Ho Ho O O Ho O Ho O Ho O", "tags": "010111010010110100001001011111000111000000000101000011110111110111111000211212212211112222212211112211211212211121122121221121121222211211221221111111111111111111111", "positions_angstrom": [[8.918, 8.432, 8.279], [0.914, 8.372, 12.576], [9.775, 1.052, 7.045], [7.818, 9.948, 10.079], [9.984, 8.353, 10.547], [5.588, 0.27, 10.996], [4.837, 8.443, 7.877], [6.674, 8.681, 14.958], [6.283, 1.078, 8.493], [0.777, 1.049, 6.458], [7.791, 6.167, 11.474], [5.702, 6.305, 5.449], [0.764, 0.307, 11.078], [5.06, 6.475, 9.84], [7.134, 6.383, 6.321], [1.403, 9.98, 12.382], [3.78, 4.45, 5.194], [2.109, 9.531, 5.333], [1.842, 8.138, 6.174], [5.511, 2.351, 7.847], [8.998, 6.885, 12.4], [2.535, 3.349, 7.147], [4.111, 5.93, 5.844], [8.635, 3.342, 10.297], [6.579, 3.515, 7.624], [3.621, 1.786, 11.45], [0.408, 1.437, 9.93], [6.266, 6.232, 12.111], [10.488, 7.35, 11.71], [8.563, 8.531, 9.806], [4.159, 5.885, 7.468], [8.142, 3.76, 7.346], [2.794, 3.078, 8.716], [3.794, 3.2, 12.233], [2.16, 5.155, 11.076], [9.569, 4.103, 13.822], [8.94, 2.442, 6.746], [2.239, 0.499, 6.031], [9.228, 8.556, 6.688], [8.087, 7.658, 5.919], [5.133, 6.892, 8.311], [8.111, 5.044, 6.321], [3.501, 2.99, 5.883], [4.367, 2.756, 8.916], [4.866, 2.257, 6.373], [10.11, 2.717, 10.532], [2.849, 6.98, 5.525], [2.316, 3.911, 12.119], [3.508, 9.333, 8.206], [3.264, 0.193, 7.312], [6.653, 6.576, 7.863], [2.259, 8.384, 7.743], [7.703, 7.225, 10.249], [0.801, 6.068, 11.107], [2.838, 1.497, 15.664], [3.952, 0.242, 11.065], [0.204, 7.961, 6.231], [2.421, 4.458, 9.597], [7.553, 2.12, 10.48], [9.335, 0.969, 15.82], [8.069, 4.708, 13.874], [1.035, 0.065, 13.816], [8.663, 4.085, 8.857], [6.82, 0.73, 10.017], [3.527, 9.936, 9.701], [8.244, 4.64, 11.203], [4.904, 5.762, 11.277], [1.814, 1.916, 9.267], [4.875, 4.14, 11.405], [9.102, 10.183, 6.436], [2.8, 1.732, 5.1], [9.939, 0.973, 8.665], [11.335, 7.963, 22.876], [6.17, 10.385, 19.576], [9.582, 2.582, 19.44], [7.835, 2.715, 22.878], [2.551, 4.778, 19.559], [2.588, 4.008, 23.25], [4.335, 1.24, 21.489], [4.329, 4.993, 17.482], [11.333, 9.214, 21.292], [4.335, 2.714, 22.876], [5.906, 1.341, 17.776], [11.313, 8.958, 19.212], [2.501, 10.421, 19.527], [9.543, 6.428, 17.992], [9.585, 1.569, 23.303], [4.335, 6.491, 21.491], [7.836, 6.49, 21.49], [9.584, 9.258, 23.25], [9.585, 5.378, 21.778], [9.594, 10.382, 19.648], [11.336, 6.492, 21.487], [2.584, 1.567, 23.301], [2.49, 0.628, 17.494], [7.945, 4.911, 17.745], [6.035, 2.626, 19.397], [11.22, 3.793, 19.112], [4.335, 7.964, 22.878], [6.085, 1.568, 23.302], [4.473, 10.33, 17.686], [11.097, 10.172, 17.521], [11.334, 1.241, 21.49], [7.843, 2.221, 17.68], [8.096, 10.062, 17.566], [6.086, 6.818, 23.302], [6.112, 6.325, 17.747], [7.834, 9.213, 21.294], [11.334, 3.965, 21.296], [6.055, 7.795, 19.432], [7.791, 8.904, 19.217], [9.601, 1.104, 17.963], [7.836, 7.963, 22.877], [2.678, 7.872, 19.324], [11.196, 7.653, 17.671], [6.081, 4.009, 23.251], [9.582, 4.01, 23.252], [6.512, 5.824, 15.838], [7.835, 1.241, 21.491], [7.807, 7.491, 17.65], [9.587, 6.817, 23.303], [6.085, 0.128, 21.778], [9.544, 7.832, 19.522], [3.802, 2.288, 18.035], [4.335, 3.964, 21.293], [4.406, 3.864, 19.165], [7.829, 3.612, 19.253], [2.584, 0.128, 21.775], [6.055, 5.14, 19.555], [6.085, 5.378, 21.778], [6.084, 9.258, 23.251], [9.584, 0.129, 21.778], [7.835, 3.963, 21.295], [1.995, 3.964, 15.466], [4.419, 8.938, 19.198], [2.583, 9.258, 23.249], [9.793, 3.749, 15.471], [9.639, 5.098, 19.648], [4.335, 9.212, 21.293], [11.335, 2.714, 22.878], [3.8, 3.183, 15.71], [2.584, 5.378, 21.778], [2.584, 6.818, 23.303], [5.676, 2.903, 16.404], [1.928, 6.724, 15.536], [2.629, 9.486, 16.2], [10.687, 5.297, 13.674], [9.99, 2.713, 13.187], [7.973, 7.0, 14.668], [0.972, 2.175, 17.802], [7.967, 10.071, 15.694], [9.692, 6.464, 15.918], [4.252, 3.109, 13.767], [9.171, 8.901, 14.965], [11.246, 5.344, 15.447], [11.26, 8.638, 15.597], [4.764, 9.303, 15.752], [3.36, 6.187, 11.602], [4.604, 7.706, 17.335], [11.1, 1.941, 14.879], [3.058, 9.919, 12.169], [7.521, 3.854, 15.868], [6.266, 0.453, 15.909], [2.632, 6.467, 17.663], [11.205, 5.067, 17.566]]}, "notes_on_the_results": {"known_limit": "Where our DFT code holds a lanthanide's 4f shell in the core, it uses pslibrary's PAW files with an added f projector. That projector was set by agreement with VASP, so a repeat in VASP isn't wholly independent. "}, "run_times": ["melt and quench of 2 cells with the learned potential PET-MAD, 64 runs (165 atoms): 2,099 to 6,058 s each on 4 vCPUs (AMD EPYC, Intel Xeon).", "r²SCAN relaxation in our DFT code, 128 runs (165 atoms): 140 to 911 s each on 16 vCPUs (AMD EPYC, Intel Xeon).", "HSE06 single point in our DFT code, 4 runs (165 atoms): 481 to 736 s each on 16 vCPUs (AMD EPYC)."]}